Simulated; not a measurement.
{"formula": "La3AgGeS7", "space_group": "P6_3", "property": "band gap under pressure", "method": {"name": "r²SCAN, from cells of slightly less and more volume with the shape and atoms relaxed, at 0 K", "program": "dft", "known_error": "In our tests of r²SCAN on nine mostly stiff crystals without moments, the gap's dE/d ln V was on average 1.0 eV from the measured one and its dE/dP 7 meV per GPa, though a soft crystal's error per GPa can be many times that."}, "notes": ["The remaining notes are on the crystal's structure and ground state.", "r²SCAN puts Cu's and Ag's filled d levels too high, so such a compound's gap is typically 0.6 to 1.1 eV too narrow, and can close."], "caution": "Some of these results are doubtful; see the notes after them.", "structure": {"cell": {"a": 10.502, "c": 5.877}, "sites": [["Ag", "2a", 0, 0, 0], ["La", "6c", 0.1238, 0.359, 0.0424], ["Ge", "2b", "1/3", "2/3", 0.6284], ["S", "2b", "1/3", "2/3", 0.2566], ["S", "6c", 0.0908, 0.2646, 0.5275], ["S", "6c", 0.1114, 0.5892, 0.7787]], "relaxed_in": "r²SCAN", "starting_structure": "a calculated one from the Materials Project"}, "values": {"gap_slope_with_pressure_meV_per_GPa": -14.0, "gap_slope_with_log_volume_eV": 0.91, "least_direct_gap_slope_with_log_volume_eV": null, "hydrostatic_bulk_modulus_GPa": 64.9}, "ground_state": {"method": "r²SCAN", "program": "dft", "energy_above_hull_meV_per_atom": 0, "band_gap_eV": 2.29, "magnetic_order": "none"}, "notes_on_the_results": {"notes": ["With 2% less and more volume (steps of 0.02 in ln V), and the shape and atoms relaxed, the pressure changes by +1.35 and −1.25 GPa, which is a bulk modulus of 64.9 GPa. Each 1% of volume changes a by 0.36% and c by 0.29%.", "The r²SCAN gap changes by −20 meV when squeezed and by +16 meV when stretched, so dE/d ln V is 0.91 eV and dE/dP is −14.0 meV per GPa.", "The least direct gap changes by −20 meV when squeezed and by +10 meV when stretched. Those make no single slope. The squeezed side alone gives a dE/d ln V of 1.01 eV and the stretched side 0.51, and neither counts as a result.", "A slope of under 1 eV in the volume is within the method's error, so even its sign is unsure."]}, "run_times": {"this_property": ["r²SCAN relaxation in a fixed cell, 7 runs (24 atoms, 112 k-points): from 30 s (3 steps) to 56 s (5 steps) on 16 vCPUs (AMD EPYC), summing to 4.5 min.", "r²SCAN single point with band energies, 3 runs (24 atoms, 36 k-points, bands at 36 k-points): 22 to 29 s each on 16 vCPUs (AMD EPYC), summing to 77 s.", "Together these used 93 vCPU-minutes."]}}